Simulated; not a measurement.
{"material": "amorphous La₀.₆Ta₀.₄O₁.₉ on GaN", "family": "amorphous insulators on GaN and silicon carbide", "design": {"channel": "GaN", "host": "La", "guest": "Ta", "share": 0.4, "nitrogen": 0}, "what": "one cell of amorphous La₀.₆Ta₀.₄O₁.₉", "formula": "La19Ta13O61", "method": "Quenched from the melt with the learned potential PET-MAD, which also gave the vibrations, and relaxed with its cell in r²SCAN (our DFT code). The gap with vibrations is from one snapshot, so its difference from the gap at rest is noisy. A gap is at Γ. It passes over one filled level for every 20 anions, and up to as many empty ones that are spread over fewer than ten atoms. The optical permittivity is from r²SCAN in VASP.", "check_against_measurements": {"summary": "Barriers for holes were compared with 18 photoemission values from three groups, mostly of simple oxides on GaN. A change of insulator within one group's values was 0.63 eV off, against 1.03 eV for predicting no change, but among the metal oxides alone it was hardly better than predicting no change. Barriers for electrons failed the same check (1.6 eV off, no better than no change), and oxynitrides, the interface's own dipole and the other properties are unchecked.", "properties": {"barrier for holes": {"bar": "missed, with an error in a change of 0.63 eV, where 0.5 was allowed and predicting no change gives 1.03", "least_change_taken_as_resolved": "0.65 eV"}}, "failed": {"barrier for electrons": "an error in a change of 1.63 eV, against a bar of 0.50 and 1.60 for predicting no change"}}, "known_limit": "Against 12 measured cases on GaN and SiC, ten of this method's conduction edges were within about 0.8 eV, as often high as low. MgO's was about 3 eV too low, and that of an oxide of Al and Ti 1.5 eV too high. So a change in the barrier for electrons between insulators was no better than predicting none.", "caveats": ["By our own rule, a cell is partly crystallised if its cations' strongest Bragg peak is over half a perfect crystal's. Glassy ones have 0.15 to 0.4 of it, and some lie between.", "The hybrid's gaps of these glasses can miss those of real films by about 2 eV either way. Silica's is 9.9 eV against a measured 8.9 (Afanas'ev and Stesmans, 2000), and MgO's barriers on GaN are 2.3 eV for holes and 0.1 for electrons, against a measured 1.2 and 2.8 (Supardan and colleagues, 2019)."], "quench_ps": 13.8, "partly_crystallised": false, "density_g_cm3": 6.425, "optical_permittivity_zz": 3.686, "gap_ev": {"r2scan": 4.307, "hse06": 5.389, "dielectric_dependent_pbe0": 6.346, "dielectric_dependent_pbe0_with_vibrations": 6.193}, "cations": {"La": {"anions_around": 7.105, "median_bond_angstrom": 2.517}, "Ta": {"anions_around": 5.231, "median_bond_angstrom": 1.912}}, "largest_force_left_ev_angstrom": 0.031, "structure_from_learned_potential": {"lattice_angstrom": [[11.565, 0.0, 0.0], [0.0, 11.565, 0.0], [0.0, 0.0, 11.565]], "sites_fractional": [["O", 0.1409, 0.9708, 0.8242], ["O", 0.4458, 0.4309, 0.8654], ["O", 0.6105, 0.9908, 0.8177], ["Ta", 0.6382, 0.4387, 0.4244], ["La", 0.4428, 0.634, 0.3019], ["La", 0.5875, 0.9912, 0.6287], ["O", 0.29, 0.5234, 0.4915], ["O", 0.9655, 0.6112, 0.867], ["La", 0.418, 0.9633, 0.9033], ["O", 0.8863, 0.9642, 0.4242], ["O", 0.9212, 0.4005, 0.7183], ["Ta", 0.2653, 0.5239, 0.6577], ["La", 0.7278, 0.6877, 0.5772], ["La", 0.0526, 0.4257, 0.8816], ["O", 0.7078, 0.5939, 0.7507], ["O", 0.7622, 0.8826, 0.6038], ["O", 0.314, 0.3712, 0.6789], ["La", 0.2441, 0.1938, 0.124], ["O", 0.0096, 0.0758, 0.5789], ["Ta", 0.5833, 0.7628, 0.0848], ["La", 0.5858, 0.4453, 0.7204], ["O", 0.1804, 0.9945, 0.2497], ["O", 0.5011, 0.4286, 0.3208], ["O", 0.874, 0.1713, 0.3126], ["O", 0.5475, 0.786, 0.6084], ["O", 0.7448, 0.7766, 0.0215], ["O", 0.1371, 0.6854, 0.0517], ["La", 0.1037, 0.6806, 0.4722], ["O", 0.0848, 0.1101, 0.028], ["O", 0.4585, 0.1115, 0.4959], ["O", 0.2893, 0.7959, 0.905], ["O", 0.9644, 0.3465, 0.4693], ["O", 0.9643, 0.9231, 0.9637], ["O", 0.094, 0.5165, 0.61], ["Ta", 0.0193, 0.0651, 0.8896], ["Ta", 0.9347, 0.4649, 0.5691], ["La", 0.7485, 0.9734, 0.9579], ["La", 0.5716, 0.307, 0.1626], ["O", 0.3029, 0.019, 0.0451], ["O", 0.2175, 0.19, 0.4959], ["O", 0.7041, 0.2901, 0.792], ["Ta", 0.3862, 0.767, 0.6132], ["O", 0.2245, 0.3146, 0.9403], ["La", 0.1002, 0.7461, 0.8115], ["Ta", 0.757, 0.2882, 0.9483], ["O", 0.6962, 0.1804, 0.0518], ["O", 0.1087, 0.2619, 0.259], ["O", 0.6316, 0.9721, 0.4013], ["O", 0.5667, 0.9236, 0.0502], ["O", 0.2238, 0.71, 0.6401], ["O", 0.6392, 0.1591, 0.2991], ["Ta", 0.916, 0.9377, 0.6012], ["La", 0.8774, 0.207, 0.6887], ["O", 0.3753, 0.1528, 0.787], ["O", 0.7487, 0.1305, 0.5406], ["O", 0.4185, 0.7378, 0.1218], ["O", 0.4128, 0.6099, 0.6872], ["O", 0.0657, 0.1898, 0.7803], ["O", 0.4119, 0.9443, 0.3011], ["O", 0.0584, 0.5555, 0.3057], ["O", 0.561, 0.6556, 0.9618], ["La", 0.3622, 0.6187, 0.9609], ["O", 0.3028, 0.5306, 0.1722], ["O", 0.7598, 0.4542, 0.5488], ["La", 0.9459, 0.3686, 0.2475], ["O", 0.6577, 0.4082, 0.002], ["O", 0.2021, 0.7513, 0.2796], ["O", 0.894, 0.9983, 0.7525], ["O", 0.9148, 0.6165, 0.5052], ["O", 0.0786, 0.454, 0.0957], ["O", 0.3605, 0.7726, 0.4517], ["Ta", 0.262, 0.8882, 0.3436], ["O", 0.5486, 0.3538, 0.5346], ["La", 0.2149, 0.0847, 0.6622], ["O", 0.734, 0.394, 0.3002], ["Ta", 0.1482, 0.5757, 0.1699], ["O", 0.2085, 0.555, 0.8166], ["O", 0.6004, 0.5936, 0.4485], ["O", 0.4317, 0.2382, 0.0146], ["O", 0.6168, 0.6912, 0.2251], ["Ta", 0.7673, 0.0776, 0.3918], ["La", 0.7789, 0.5978, 0.9376], ["Ta", 0.5005, 0.0742, 0.3489], ["La", 0.0658, 0.1147, 0.3852], ["O", 0.4127, 0.1944, 0.273], ["La", 0.3545, 0.3211, 0.4572], ["O", 0.3711, 0.9147, 0.6772], ["O", 0.0049, 0.8084, 0.623], ["O", 0.8685, 0.1576, 0.9004], ["O", 0.8823, 0.3845, 0.9926], ["La", 0.158, 0.8932, 0.0611], ["O", 0.1804, 0.924, 0.4738], ["Ta", 0.3675, 0.2898, 0.8774]]}, "structure_after_r2scan": {"lattice_angstrom": [[11.59, 0.265, -0.022], [0.265, 11.391, -0.055], [-0.022, -0.055, 11.689]], "sites_fractional": [["O", 0.1395, 0.9713, 0.8177], ["O", 0.4525, 0.4284, 0.8679], ["O", 0.6104, 0.9868, 0.821], ["Ta", 0.6392, 0.4353, 0.4214], ["La", 0.4421, 0.6359, 0.2987], ["La", 0.5851, 0.9915, 0.6319], ["O", 0.2877, 0.5236, 0.4929], ["O", 0.961, 0.6158, 0.8631], ["La", 0.4167, 0.9604, 0.9036], ["O", 0.8895, 0.9586, 0.4272], ["O", 0.9206, 0.4028, 0.7113], ["Ta", 0.2655, 0.5259, 0.6594], ["La", 0.728, 0.6866, 0.5675], ["La", 0.0521, 0.4255, 0.8759], ["O", 0.7008, 0.5966, 0.7398], ["O", 0.7646, 0.8816, 0.607], ["O", 0.3318, 0.3734, 0.6786], ["La", 0.2424, 0.1975, 0.1219], ["O", 0.004, 0.0804, 0.5829], ["Ta", 0.5823, 0.7647, 0.0862], ["La", 0.5754, 0.451, 0.7107], ["O", 0.1835, 0.0024, 0.2527], ["O", 0.5, 0.428, 0.3212], ["O", 0.8714, 0.17, 0.3169], ["O", 0.546, 0.7885, 0.6047], ["O", 0.7436, 0.7738, 0.024], ["O", 0.1366, 0.6829, 0.0511], ["La", 0.1091, 0.6785, 0.4699], ["O", 0.0839, 0.1122, 0.0278], ["O", 0.4586, 0.1097, 0.4947], ["O", 0.2863, 0.7962, 0.9091], ["O", 0.974, 0.3448, 0.4595], ["O", 0.9724, 0.9187, 0.9631], ["O", 0.0977, 0.5103, 0.6112], ["Ta", 0.0184, 0.0653, 0.8916], ["Ta", 0.9407, 0.4622, 0.5631], ["La", 0.747, 0.9741, 0.961], ["La", 0.5681, 0.2997, 0.1658], ["O", 0.302, 0.0185, 0.0451], ["O", 0.2155, 0.1974, 0.5023], ["O", 0.6973, 0.3002, 0.8006], ["Ta", 0.3859, 0.7671, 0.6142], ["O", 0.2292, 0.3166, 0.9339], ["La", 0.0951, 0.7515, 0.8143], ["Ta", 0.7526, 0.2929, 0.9539], ["O", 0.6993, 0.1775, 0.0533], ["O", 0.106, 0.2628, 0.2574], ["O", 0.6373, 0.9671, 0.4047], ["O", 0.5652, 0.9285, 0.0577], ["O", 0.2246, 0.7101, 0.6407], ["O", 0.6368, 0.153, 0.3007], ["Ta", 0.9159, 0.9385, 0.6014], ["La", 0.8688, 0.2095, 0.6961], ["O", 0.3785, 0.1475, 0.7868], ["O", 0.7496, 0.131, 0.543], ["O", 0.4178, 0.7395, 0.1215], ["O", 0.415, 0.6095, 0.6877], ["O", 0.0588, 0.1952, 0.7871], ["O", 0.4154, 0.9337, 0.3079], ["O", 0.0601, 0.5589, 0.2993], ["O", 0.5581, 0.6644, 0.9569], ["La", 0.3626, 0.617, 0.9628], ["O", 0.3062, 0.5234, 0.1669], ["O", 0.7657, 0.454, 0.5383], ["La", 0.9439, 0.3733, 0.2466], ["O", 0.6546, 0.4111, 0.0203], ["O", 0.2042, 0.7546, 0.2803], ["O", 0.8948, 0.9976, 0.7537], ["O", 0.9199, 0.6164, 0.502], ["O", 0.0803, 0.4477, 0.0912], ["O", 0.3563, 0.7682, 0.4551], ["Ta", 0.262, 0.8912, 0.347], ["O", 0.5553, 0.3492, 0.5306], ["La", 0.2107, 0.088, 0.6649], ["O", 0.7332, 0.3909, 0.2956], ["Ta", 0.1494, 0.5693, 0.1647], ["O", 0.209, 0.5552, 0.8162], ["O", 0.5953, 0.5933, 0.4471], ["O", 0.4341, 0.2325, 0.0139], ["O", 0.6167, 0.6933, 0.2254], ["Ta", 0.7684, 0.0763, 0.3949], ["La", 0.7732, 0.5981, 0.924], ["Ta", 0.5015, 0.0662, 0.3498], ["La", 0.0648, 0.1233, 0.3927], ["O", 0.4095, 0.1899, 0.2747], ["La", 0.3571, 0.3185, 0.4583], ["O", 0.3674, 0.9162, 0.6811], ["O", 0.009, 0.8067, 0.6218], ["O", 0.864, 0.1557, 0.903], ["O", 0.8789, 0.3899, 0.9814], ["La", 0.1625, 0.892, 0.0693], ["O", 0.1798, 0.9322, 0.4761], ["Ta", 0.3743, 0.2877, 0.8766]]}, "run_times": ["r²SCAN and HSE06 on the channel's crystal in our DFT code (4 atoms): 11 s on 16 vCPUs (Intel Xeon).", "melt, quench and vibrations of the glass with PET-MAD, 6 runs (93 atoms): 707 to 1,874 s each on 4 vCPUs (AMD EPYC, Intel Xeon).", "r²SCAN relaxation of the glass in our DFT code, 6 runs (93 atoms): 169 to 746 s each on 16 vCPUs (AMD EPYC, Intel Xeon).", "levels of the glass in our DFT code, once with HSE06 and twice with dielectric-dependent PBE0, 6 runs (93 atoms): 213 to 417 s each on 16 vCPUs (AMD EPYC, Intel Xeon).", "melt and quench of the insulator on the channel with PET-MAD, 10 runs (276 atoms): 1,162 to 3,783 s each on 16 vCPUs (AMD EPYC, Intel Xeon).", "r²SCAN relaxation of the stack in our DFT code, 10 runs (366 atoms): 455 to 1,833 s each on 16 vCPUs (AMD EPYC, Intel Xeon)."]}